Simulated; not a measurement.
{"formula": "VW2Mo", "space_group": "P4/mmm", "property": "optical response and colour of a metal", "method": {"name": "r²SCAN", "program": "dft", "known_error": "In our tests on 21 metals, its reflectance near 633 nm missed the measured one by 4 percentage points in the median, but by 19 to 28 in copper, TiN and AuAl₂, and in an earlier test by 38 in VN."}, "notes": ["The spectrum is that of independent particles, without local fields or spin–orbit coupling. The free electrons' damping isn't calculated, but taken as 0.1 eV. The transitions between bands are smeared by 0.1 eV, and their lifetimes, which would smooth peaks and dips, are left out.", "A reflectance is a flat surface's at normal incidence, and the colour is that of its mirror reflection in daylight. They and ε are means over polarisations. The film is free-standing and has that mean ε, and the sunlight is AM1.5G. The sphere is far smaller than the wavelength, and a value for a range is a mean over photon energy.", "The lowest plasmon is taken as the first energy at which ε₁ rises through zero with an ε₂ under 2, or under 5 if that zero is sharp. The strongest peak of energy loss can lie far higher. Over 8 eV ε₁ often grazes zero, so the plasmon can be many eV wide, and another zero could have counted. Its energy hasn't been tested against measurement."], "caution": "The crystal's structure or ground state is in some doubt; see the notes after the results.", "structure": {"cell": {"a": 4.402, "c": 3.122}, "sites": [["V", "1a", 0, 0, 0], ["W", "2e", 0, 0.5, 0.5], ["Mo", "1c", 0.5, 0.5, 0]], "relaxed_in": "r²SCAN", "starting_structure": "a calculated one from the Alexandria database"}, "values": {"unscreened_plasma_energy_of_free_electrons_eV": 6.62, "least_unscreened_plasma_energy_over_polarisations_eV": 6.55, "polarisation_of_plasmon_and_onset": "none, as they are those of the mean ε", "lowest_plasmon_eV": 15.49, "interband_onset_eV": null, "reflectance_percent": {"450 nm": 55, "550 nm": 54, "633 nm": 59, "650 nm": 59}, "permittivity_at_633_nm": {"ε1": -2.0, "ε2": 25}, "interband_ε2": {"0.5 eV": 62, "0.75 eV": 37, "1 eV": 37, "1.25 eV": 38, "1.5 eV": 32, "2 eV": 24, "3 eV": 22, "5 eV": 20}, "plasmonic_quality_−ε1/ε2_at_633_nm": 0.08, "colour_CIELAB": {"L*": 79, "a*": 3, "b*": 1, "C*": 3}, "sunlight_absorbed_by_an_opaque_piece_percent": 36, "daylight_through_a_10_nm_film_percent": 19, "width_of_hyperbolic_range_eV": 0.0, "absorption_of_a_small_sphere_in_water_um2_per_um3": {"400 to 700 nm": 11, "700 to 1350 nm": 4.0}, "mean_interband_ε2_from_800_to_2500_nm": 39}, "ground_state": {"method": "r²SCAN", "program": "dft", "energy_above_hull_meV_per_atom": 22, "magnetic_order": "none"}, "notes_on_the_results": {"notes": ["The free electrons' plasma energy is 6.62 eV (6.5 across c and 6.8 along c). The mean ε₁ first rises through zero at 2.12 eV, but with an ε₂ of 23 that is too damped to count as a plasmon. The lowest zero that is sharp, or has little loss, is the plasmon at 15.49 eV.", "Up to 8 eV, the mean ε₂ of the transitions between bands has a local peak of 27 at 4.6 eV. It is already over 1 at 0.3 eV, the lowest energy that is looked at, so no onset is given. A clear window, in which it stays under 1 just above the plasmon, is looked for only where the plasmon lies under 5 eV.", "The absorption of a small sphere of it in water has no strong, clear peak between 0.5 and 5 eV, but rises to 25 μm² per μm³ by 5 eV. The sphere's plasmon needs ε₁ near −3.5 and a small ε₂.", "From 2.09 eV to 2.19 eV, ε₁ is negative for one polarisation and positive for another, and that is the widest of several such stretches. But to count as hyperbolic it has to be larger in size than ε₂ in both, and no such range is 0.05 eV wide. Within that stretch it comes nearest at 2.14 eV, where ε is 0.75 + 23i across c and −0.66 + 24i along c.", "The remaining notes are on the crystal's structure and ground state.", "Another structure of this formula, one from OQMD in space group F-43m, lies 20 meV per atom below the crystal."]}, "run_times": {"this_property": ["r²SCAN single point with independent-particle optics (4 atoms, 980 k-points, 490-point k-mesh for the optics, 68 bands, k·p interpolation between the k-points): 41 s on 4 vCPUs (Intel Xeon)."]}}